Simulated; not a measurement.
{"formula": "Ge7Si25", "space_group": "P1", "property": "Seebeck coefficient against doping and temperature", "of": {"carriers": "holes"}, "method": {"name": "Boltzmann equation at a constant relaxation time, on HSE06's bands with spin–orbit coupling, as our own script fitted them to its levels and r²SCAN's", "program": "The DFT code and BoltzTraP2 26.3.1", "known_error": "In our tests on 16 doped crystals with gaps under 1 eV in r²SCAN, it missed 66 measured coefficients by 20 μV/K in the median, and nine in ten by under 70. Our checks add no k-points between the lines that a note describes, so a value can occasionally be off by several times what they show, above all where many bands cross near an edge, as in a supercell."}, "notes": ["Each mass is that of one parabolic band with as many holes and the same conductivity or Seebeck coefficient. Those are of the holes alone, and count the undoped crystal's own among them.", "The values without an axis are for grains of all orientations side by side. In so low a symmetry the axes are the conductivity's principal ones, which are found anew at each doping and temperature.", "While one sign of carrier conducts, the coefficient depends on how the relaxation time changes with energy, and not on its length. The second set of values has scattering in proportion to the density of states, which in doped crystals missed measurements by more, nearly always falling short, and sometimes had the wrong sign.", "The highest power factor is sought among the dopings of 10¹⁷ to 10²¹ per cm³ that give the coefficient the carriers' own sign, and leave the Fermi level within 0.5 eV of the gap.", "Doping only moves the Fermi level in the static crystal's bands, which is crude at 10²¹ per cm³. Phonon drag and polarons are left out, and whether the crystal can be so doped or so heated isn't calculated."], "caution": "Some of these results are doubtful; see the notes after them.", "structure": {"cell": {"a": 6.721, "b": 6.722, "c": 15.523, "alpha": 90, "beta": 90, "gamma": 70.53}, "sites": [["Ge", "1a", 0, 0, 0], ["Ge", "1a", 0.0003, 0.5004, 0.1248], ["Ge", "1a", 0.3725, 0.873, 0.7513], ["Ge", "1a", 0.3789, 0.8723, 0.2521], ["Ge", "1a", 0.8712, 0.3775, 0.2544], ["Ge", "1a", 0.8729, 0.3722, 0.751], ["Ge", "1a", 0.9951, 0.9949, 0.2534], ["Si", "1a", -0.0001, 0.4999, 0.3804], ["Si", "1a", -0.0005, 0.4994, 0.625], ["Si", "1a", -0.0003, 0.4998, 0.8767], ["Si", "1a", 0.3733, 0.3736, 0.3782], ["Si", "1a", 0.373, 0.3732, 0.6259], ["Si", "1a", 0.3732, 0.3735, 0.8771], ["Si", "1a", 0.3729, 0.8734, 0.5022], ["Si", "1a", 0.3786, 0.8727, 0.0012], ["Si", "1a", 0.3792, 0.3729, 0.1258], ["Si", "1a", 0.4953, 0.4953, 0.2525], ["Si", "1a", 0.4949, 0.4948, 0.7514], ["Si", "1a", 0.5003, 0.0002, 0.1249], ["Si", "1a", 0.4998, -0.0002, 0.3795], ["Si", "1a", 0.4995, -0.0004, 0.625], ["Si", "1a", 0.4999, -0.0003, 0.8775], ["Si", "1a", 0.5, 0.4998, 0.0009], ["Si", "1a", 0.4995, 0.4995, 0.5021], ["Si", "1a", 0.8705, 0.8768, 0.1257], ["Si", "1a", 0.8716, 0.3773, 0.9991], ["Si", "1a", 0.8722, 0.8719, 0.3808], ["Si", "1a", 0.8722, 0.8718, 0.8747], ["Si", "1a", 0.8733, 0.3726, 0.5026], ["Si", "1a", 0.8728, 0.8726, 0.6259], ["Si", "1a", 0.9948, 0.9947, 0.7506], ["Si", "1a", 0.9995, 0.9994, 0.503]], "relaxed_in": "r²SCAN", "starting_structure": "a calculated one from the Open Quantum Materials Database"}, "values": {"net_doping_per_cm3": [1e+18, 1e+19, 1e+20, 1e+21], "seebeck_coefficient_microvolt_per_K": {"300 K": [456, 267, 106, 33], "600 K": [562, 365, 183, 63], "900 K": [583, 426, 237, 89]}, "seebeck_coefficient_with_scattering_by_density_of_states_microvolt_per_K": {"300 K": [358, 185, 58, 19], "600 K": [480, 287, 120, 37], "900 K": [524, 351, 170, 53]}, "seebeck_coefficient_by_axis_microvolt_per_K": {"best conducting": {"300 K": [436, 247, 88, 31], "600 K": [541, 345, 168, 61], "900 K": [575, 411, 226, 87]}, "second": {"300 K": [467, 276, 114, 29], "600 K": [572, 375, 191, 59], "900 K": [588, 432, 241, 85]}, "third": {"300 K": [506, 312, 127, 40], "600 K": [590, 392, 197, 72], "900 K": [591, 442, 248, 96]}}, "conductivity_over_relaxation_time_1e18_per_ohm_m_s": {"300 K": [0.086, 0.86, 8.4, 67], "600 K": [0.082, 0.81, 7.9, 67], "900 K": [0.081, 0.77, 7.5, 66]}, "conductivity_over_relaxation_time_by_axis_1e18_per_ohm_m_s": {"best conducting": {"300 K": [0.14, 1.4, 11, 77], "600 K": [0.11, 1.1, 9.9, 76], "900 K": [0.1, 0.97, 9.1, 74]}, "second": {"300 K": [0.076, 0.77, 8.1, 70], "600 K": [0.079, 0.79, 7.9, 69], "900 K": [0.081, 0.77, 7.7, 67]}, "third": {"300 K": [0.041, 0.44, 5.9, 54], "600 K": [0.054, 0.55, 5.8, 55], "900 K": [0.059, 0.56, 5.7, 55]}}, "undoped_seebeck_coefficient_microvolt_per_K": {"600 K": 22, "900 K": 23}, "undoped_seebeck_coefficient_with_scattering_by_density_of_states_microvolt_per_K": {"600 K": 332, "900 K": 192}, "undoped_seebeck_coefficient_by_axis_microvolt_per_K": {"best conducting": {"600 K": 177, "900 K": 85}, "second": {"600 K": -41, "900 K": 19}, "third": {"600 K": null, "900 K": null}}, "undoped_conductivity_over_relaxation_time_1e18_per_ohm_m_s": {"600 K": 0.00048, "900 K": 0.025}, "undoped_conductivity_over_relaxation_time_by_axis_1e18_per_ohm_m_s": {"best conducting": {"600 K": 0.00057, "900 K": 0.029}, "second": {"600 K": 0.0005, "900 K": 0.025}, "third": {"600 K": 0.00037, "900 K": 0.02}}, "undoped_carriers_of_each_sign_per_cm3": {"600 K": 3000000000000000.0, "900 K": 1.7e+17}, "fermi_level_below_the_valence_band_top_eV": {"300 K": [-0.06, 0.01, 0.11, 0.38], "600 K": [-0.19, -0.07, 0.08, 0.37], "900 K": [-0.34, -0.16, 0.03, 0.36]}, "conductivity_mass_in_electron_masses": {"300 K": [0.33, 0.33, 0.34, 0.42], "600 K": [0.34, 0.35, 0.36, 0.42], "900 K": [0.37, 0.37, 0.38, 0.43]}, "seebeck_mass_in_electron_masses": {"300 K": [0.75, 0.78, 0.83, 1.1], "600 K": [0.85, 0.85, 0.89, 1.1], "900 K": [0.91, 0.92, 0.94, 1.0]}, "highest_power_factor_over_relaxation_time_1e10_W_per_m_K2_s": {"300 K": 9.5, "600 K": 30, "900 K": 56}, "doping_at_that_power_factor_per_cm3": {"300 K": 7e+19, "600 K": 3e+20, "900 K": 5e+20}, "seebeck_coefficient_at_that_power_factor_microvolt_per_K": {"300 K": 128, "600 K": 115, "900 K": 124}, "gap_of_these_bands_eV": 1.03}, "ground_state": {"method": "r²SCAN", "program": "dft", "energy_above_hull_meV_per_atom": 6, "magnetic_order": "none"}, "notes_on_the_results": {"notes": ["The bands are r²SCAN's, corrected by a fit to HSE06's own levels at 35 k-points. Near the edges the fit misses a point that is left out of it by about 8 meV, on average.", "The bands have a gap of 1.03 eV, against a gap of 0.68 eV in r²SCAN with spin–orbit coupling.", "The sums count the calculated bands' states within 1.2 eV of the band edges, with BoltzTraP2's limit on the Fermi function's argument (fd._FD_XMAX) set to 60. For the second set, our script finds the mean squared velocity at each energy in bins of 0.005 meV, on up to eight randomly shifted k-meshes.", "BoltzTraP2 interpolated the bands from 2,418 k-points that symmetry leaves distinct, and misses further points near the edges by about 4 meV. The crystal's lattice planes lie up to 15.5 Å apart, so each k-point near a band edge was put on a line of 16 across the zone, at right angles to those planes. As a check, the sums were repeated with lines of half as many, and with a Fourier series that is smoother from one line to the next, each time with other random shifts. That changes the given tables of Seebeck coefficients and conductivities by 4% or less, with a coefficient's size taken as at least 86 μV/K and at most 500. Any that it changes by over 5%, or doesn't give, is null, as is an axis's coefficient wherever its conductivity is. So is any mass or power factor that rests on one, or itself changes by over 10%, or whose best doping isn't settled.", "The undoped crystal's own electrons and holes change the coefficient by 10 μV/K or more up to 10¹⁸ per cm³ at 900 K, and the second set's often at heavier doping and lower temperature too. Those values hang on the gap, and on giving electrons and holes the same relaxation time.", "The undoped values hang on the gap, and the coefficient above all on the assumption that electrons and holes have the same relaxation time. At 600 K they hold only for a perfect crystal, since a real one's defects can outnumber so few carriers. At 300 K so few carriers cross the gap that they aren't given.", "The remaining notes are on the crystal's structure and ground state.", "At its size, the gap in r²SCAN is typically 20 to 40% too narrow, by our tests, and can be under half the real one."]}, "run_times": {"this_property": ["r²SCAN+SOC single point with band energies, 15 runs (32 atoms, 32 k-points): from 43 s (bands at 5 k-points) to 3.2 min (bands at 68 k-points) on 16 vCPUs, summing to 32 min.", "Gaussian-process model of a hybrid's correction to the bands, 3 runs: 4 to 6 s each on 4 vCPUs (AMD EPYC), summing to 14 s.", "HSE06+SOC single point with band energies, 5 runs (32 atoms, 9 k-points, bands at 6 k-points, light settings): 2.4 to 4.2 min each on 32 vCPUs (AMD EPYC), summing to 18 min.", "r²SCAN+SOC single point with band energies, 25 runs (32 atoms, 32 k-points): from 2.4 min (bands at 70 k-points) to 14 min (bands at 71 k-points) on 16 vCPUs (Intel Xeon), summing to 1.8 h.", "BoltzTraP2, band interpolation and Boltzmann transport, 3 runs (32 atoms, 38 bands): from 1.8 min (1,558 irreducible k-points) to 2.4 min (2,418 irreducible k-points) on 4 vCPUs (AMD EPYC), summing to 6.1 min.", "Together these used 47 vCPU-hours."]}}